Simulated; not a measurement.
{"formula": "Fe3O3(PO4)", "space_group": "R3m", "property": "core-level binding energy in X-ray photoemission", "of": {"line": "P 2p3/2"}, "method": {"name": "r²SCAN+U (U = 2.5 eV on Fe) without the valence electrons' spin–orbit coupling, with a core electron taken out of one atom in a supercell of 88 atoms, and the valence electrons relaxed (ΔSCF)", "program": "dft", "known_error": "We have set no line with a U against a measurement. Without one, r²SCAN's own energies in crystals with a gap were usually too high, by up to 1.3 eV for a 1s line and 3.8 for others."}, "notes": ["The spins were started in the crystal's antiferromagnetic order.", "Counted from the valence band's top, an energy tells as much of that top as of the atom's charge, and a spectrum that is counted from the Fermi level would lie higher.", "The energies are the calculation's own, with no measured line to set their scale. In the supercell, the DFT code's search for a lower state of the electrons was off. Satellites, vibrations and surfaces are left out.", "The remaining notes are on the crystal's structure and ground state.", "In our tests on oxides, the gap in r²SCAN with a U missed measured ones by 0.5 eV on average, and was about as often too wide as too narrow.", "r²SCAN+U can choose the wrong magnetic order, or give one to a crystal that really has none."], "values": {"binding_energy_from_the_valence_band_top_eV": 132.65, "counted_from": "the valence band's top"}, "structure": {"cell": {"a": 8.03, "c": 6.871}, "sites": [["Fe", "9b", 0.1298, 0.8702, 0], ["P", "3a", 0, 0, 0.5922], ["O", "3a", 0, 0, 0.8223], ["O", "9b", 0.2066, 0.7934, 0.7745], ["O", "9b", 0.2283, 0.7717, 0.1966]], "relaxed_in": "r²SCAN+U (U = 2.5 eV on Fe)", "starting_structure": "a measured one from the Crystallography Open Database"}, "ground_state": {"method": "r²SCAN+U", "program": "dft", "energy_above_hull_meV_per_atom": 6, "magnetic_order": "antiferromagnetic"}, "notes_on_the_results": {"notes": ["The same calculation in plain r²SCAN gives 132.98 eV.", "The hole leaves the supercell charged. The DFT code adds 0.38 eV for its periodic images, with the electrons' permittivity of 5.2 to 5.6 that it gives in PBEsol+U."]}, "run_times": {"this_property": ["r²SCAN+U single point (22 atoms, 16 k-points, spin-polarised): 12 s on 4 vCPUs (AMD EPYC).", "PBEsol+U DFPT permittivity and Born charges with their ground state (22 atoms, 80 k-points, further k-points of its own for the field's response, spin-polarised): 36 s on 16 vCPUs (AMD EPYC).", "pydefect, image-charge correction: 2 s on 4 vCPUs (AMD EPYC).", "r²SCAN+U ΔSCF core-level binding energy from a ground state and a core-hole run (88 atoms, 4 k-points, spin-polarised): 2.5 min on 16 vCPUs (AMD EPYC).", "r²SCAN single point (22 atoms, 16 k-points, spin-polarised): 11 s on 4 vCPUs (AMD EPYC).", "r²SCAN ΔSCF core-level binding energy from a ground state and a core-hole run (88 atoms, 4 k-points, spin-polarised): 2.6 min on 16 vCPUs (AMD EPYC).", "Together these used 92 vCPU-minutes."]}}